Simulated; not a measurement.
{"material": "amorphous Ge₃₆Se₄₂S₂₂", "family": "selector and phase-change alloys", "design": {"base": "Se", "second": "S", "second_percent": 22, "third": "Ge", "third_percent": 36, "fourth": null, "fourth_percent": 0}, "nominal_atomic_percent": {"Ge": 36.0, "S": 22.0, "Se": 42.0}, "method": "One cell of this glass, which learned potentials quenched from the melt and DFT then relaxed. One cell's values scatter about the glass's. The melts were cooled under a load, which was chosen to bring six trial glasses near their measured densities. So fast a quench leaves more disorder than a real glass has, and the composition may really crystallise or unmix. VASP then calculated the cells in r²SCAN+rVV10 at one k-point, without spin. A cell counts as relaxed if no force is over 0.15 eV/Å. A learned potential proposes how the ions follow a strain or a field, and directions in which it slides are pinned. That can leave one cell's modulus a fifth too high. The moduli are Voigt's averages, an upper bound. Neighbours are counted within 0.4 Å of the sum of their covalent radii but not across four-membered rings, and their means are over the atoms. The mean bond length averages each kind of bond's median. The formation energy is from the elements' crystals and molecules, whose runs had their own cutoff and k-meshes, with no correction. The electrons' responses are plain r²SCAN's. The spectrum is of independent electrons on a finer mesh, with the empty bands raised by HSE06's shift. Tauc's line is fitted where α is 100,000 to 400,000 per cm. The index is at 1550 nm, from that spectrum alone. The index leaves out the defects' absorption, below the Tauc gap or under 0.25 eV in r²SCAN. A nearly gapless cell's index can be a fifth from the others'.", "check_against_measurements": {"summary": "Against measurements on chalcogenide films and glasses, this method's mean error, and its root-mean-square error in a change, were: density 3% low and 4% (32 cases, and 1 with no value); Young's modulus 14% low and 20% (32 cases); index 7% high and 11% (18 cases); dielectric constant κ 4% high and 24% (8 cases, and 2 with no value); Tauc gap 22% low and 29% (27 cases). Over amorphous materials of all sorts, they were 1% high and 2% for 50 bond lengths, and 1% high and 13% for 53 coordination numbers. Between like materials the Tauc gap did no better than predicting no change. There were too few cases to judge dielectric constant κ. No formation energy or thermal conductivity was compared.", "properties": {"density": {"bar": "met", "least_change_taken_as_resolved": "10%"}, "Young's modulus": {"bar": "missed, with an error in a change of 20%, against a bar of 13% and 44% for predicting no change", "least_change_taken_as_resolved": "22%"}, "refractive index": {"bar": "missed, with an error in a change of 11%, against a bar of 3.5% and 22% for predicting no change", "least_change_taken_as_resolved": "13%"}, "mean bond length": {"bar": "missed, with an error in a change of 2.7% among films, against a bar of 2% and 22% for predicting no change", "least_change_taken_as_resolved": "4%"}, "mean coordination number": {"bar": "missed, with an error in a change of 13% (15% among films), against a bar of 10% and 69% for predicting no change", "least_change_taken_as_resolved": "17%"}}, "failed": {"Tauc gap, between like materials": "an error in a change of 29%, against a bar of 9% and 24% for predicting no change"}}, "atoms_in_the_cell": {"Ge": 36, "S": 22, "Se": 42}, "density_g_per_cm3": 3.655, "youngs_modulus_gpa": 16.198, "mean_coordination": 2.72, "mean_bond_length_angstrom": 2.334, "formation_energy_ev_per_atom": -0.239, "bulk_modulus_gpa": 11.919, "shear_modulus_gpa": 6.36, "failures": [], "structure_from_the_learned_potential": {"cubic_cell_side_angstrom": 14.354, "positions_angstrom": {"Ge": [[4.253, 8.12, 12.93], [11.515, 2.611, 7.432], [1.122, 10.59, 8.794], [0.324, 0.219, 14.238], [11.675, 6.468, 12.303], [9.825, 9.428, 9.058], [8.008, 2.542, 2.257], [3.816, 12.491, 10.285], [12.876, 5.384, 9.02], [13.125, 11.588, 6.256], [0.526, 2.57, 8.623], [5.387, 7.953, 5.11], [10.788, 9.326, 12.832], [7.409, 7.094, 7.123], [6.339, 0.016, 4.497], [0.279, 9.845, 3.49], [3.38, 10.09, 11.719], [10.45, 4.969, 2.796], [2.044, 3.102, 3.093], [9.107, 4.428, 13.913], [12.137, 12.382, 13.239], [3.218, 5.387, 10.281], [4.915, 3.012, 3.865], [2.126, 2.423, 11.805], [5.278, 9.075, 1.873], [3.76, 1.928, 9.91], [10.697, 5.774, 6.277], [5.872, 11.493, 4.514], [11.302, 13.777, 8.276], [13.673, 3.194, 1.795], [1.946, 8.742, 0.951], [8.997, 12.122, 12.172], [14.313, 11.387, 1.506], [6.554, 0.419, 11.897], [1.833, 10.469, 5.336], [6.634, 3.327, 11.64]], "S": [[11.406, 12.939, 6.096], [3.454, 10.293, 1.617], [10.449, 13.737, 12.723], [2.708, 7.045, 14.126], [2.824, 4.424, 12.375], [1.635, 9.156, 7.134], [2.288, 1.092, 13.578], [3.222, 4.291, 4.577], [11.971, 4.022, 5.775], [4.676, 7.304, 3.134], [8.128, 1.743, 11.035], [12.481, 5.06, 1.898], [14.052, 13.261, 12.564], [0.398, 4.707, 8.006], [9.016, 5.826, 1.281], [7.572, 8.28, 5.204], [9.132, 10.483, 13.714], [4.5, 13.155, 4.015], [8.8, 2.329, 0.17], [12.156, 10.683, 11.774], [11.441, 3.718, 9.377], [3.147, 12.248, 12.384]], "Se": [[6.41, 4.282, 2.561], [5.312, 14.343, 9.757], [0.846, 12.638, 5.629], [13.433, 1.162, 7.343], [5.324, 3.745, 9.638], [3.678, 1.504, 2.524], [9.688, 1.209, 7.39], [5.311, 2.004, 13.104], [2.128, 12.766, 8.67], [8.608, 5.053, 7.15], [14.334, 2.174, 10.884], [7.404, 5.344, 12.499], [8.865, 11.674, 9.886], [7.501, 12.698, 5.728], [11.99, 11.776, 1.183], [7.499, 8.603, 8.896], [5.108, 6.414, 6.848], [12.688, 9.731, 4.808], [1.352, 9.269, 10.724], [11.928, 7.818, 14.233], [4.416, 10.122, 5.818], [6.236, 8.362, 14.201], [0.613, 10.118, 13.964], [13.661, 6.357, 11.04], [6.983, 10.487, 2.682], [4.951, 7.002, 11.004], [1.339, 4.258, 1.169], [14.341, 2.234, 3.861], [4.96, 10.486, 9.965], [7.284, 0.3, 2.343], [10.519, 6.89, 4.213], [11.14, 4.231, 12.733], [6.001, 1.977, 5.722], [13.148, 10.963, 8.55], [9.826, 2.895, 3.731], [9.877, 7.78, 11.257], [1.14, 13.423, 1.791], [11.962, 7.16, 7.733], [2.677, 1.912, 7.814], [0.701, 7.7, 2.664], [12.817, 1.646, 0.216], [6.865, 12.805, 13.046]]}}, "structure_relaxed_by_dft": {"cubic_cell_side_angstrom": 14.447, "positions_angstrom": {"Ge": [[4.282, 8.263, 13.033], [11.656, 2.341, 7.779], [1.292, 10.503, 8.565], [0.322, 0.214, 14.303], [11.691, 6.5, 12.399], [10.171, 9.974, 8.794], [7.998, 2.596, 2.259], [3.824, 12.556, 10.151], [12.943, 5.339, 9.206], [12.82, 11.183, 6.494], [0.57, 2.611, 8.788], [5.659, 8.065, 5.097], [10.823, 9.378, 12.711], [7.713, 7.148, 6.966], [6.416, 0.066, 4.525], [0.142, 10.108, 3.677], [3.491, 10.137, 11.631], [10.538, 4.888, 2.857], [2.074, 3.138, 3.139], [9.163, 4.487, 14.074], [12.174, 12.524, 13.214], [3.276, 5.475, 10.492], [4.958, 3.067, 3.909], [2.242, 2.485, 12.018], [5.234, 9.257, 1.934], [3.791, 1.987, 10.062], [10.855, 5.55, 6.449], [6.072, 11.583, 4.655], [11.049, 13.354, 8.832], [13.799, 3.225, 1.791], [1.874, 8.97, 0.957], [9.042, 12.313, 12.101], [14.181, 11.466, 1.549], [6.583, 0.471, 11.923], [1.831, 11.3, 5.158], [6.664, 3.412, 11.781]], "S": [[10.656, 11.781, 6.974], [3.448, 10.502, 1.508], [10.496, 13.911, 12.643], [2.639, 7.268, 14.169], [3.022, 4.464, 12.605], [1.721, 9.461, 6.692], [2.348, 1.025, 13.706], [3.26, 4.356, 4.609], [11.977, 3.684, 6.014], [4.634, 7.499, 3.202], [8.163, 1.833, 11.128], [12.524, 5.037, 1.834], [14.095, 13.43, 12.567], [0.347, 4.723, 8.111], [9.095, 5.844, 1.403], [7.87, 7.91, 4.85], [9.066, 10.528, 13.447], [4.601, 13.228, 4.252], [8.83, 2.375, 0.188], [12.16, 10.842, 11.712], [11.514, 3.648, 9.61], [3.112, 12.295, 12.241]], "Se": [[6.435, 4.364, 2.595], [5.315, 0.068, 9.783], [14.357, 12.794, 5.78], [13.629, 1.038, 7.711], [5.374, 3.824, 9.764], [3.717, 1.526, 2.598], [9.86, 0.851, 7.687], [5.36, 2.009, 13.205], [2.123, 12.797, 8.538], [8.731, 5.042, 7.347], [0.095, 2.344, 11.091], [7.43, 5.414, 12.691], [8.856, 12.124, 9.719], [7.813, 12.933, 5.596], [11.894, 11.973, 1.03], [7.899, 9.014, 8.4], [5.379, 6.542, 6.894], [12.484, 9.623, 4.747], [1.597, 9.181, 10.532], [11.925, 7.968, 14.259], [4.91, 10.113, 6.023], [6.222, 8.521, 14.351], [0.533, 10.33, 14.042], [13.74, 6.319, 11.213], [6.999, 10.636, 2.676], [5.058, 7.061, 11.171], [1.376, 4.302, 1.204], [14.44, 2.266, 3.867], [5.129, 10.612, 9.931], [7.127, 0.417, 2.282], [10.87, 6.678, 4.384], [11.19, 4.267, 12.899], [6.12, 2.058, 5.738], [13.376, 10.545, 8.718], [9.836, 2.822, 3.752], [10.049, 7.731, 11.186], [0.976, 13.514, 1.802], [12.069, 7.065, 7.826], [2.722, 2.017, 7.966], [0.687, 7.965, 2.709], [12.983, 1.748, 0.125], [6.91, 12.906, 12.996]]}}, "run_times": ["melt and quench on a learned NEP in LAMMPS, and an anneal on PET-MAD-S 1.6, 6 runs (100 atoms): 703 to 1,113 s each on 4 vCPUs (AMD EPYC, Intel Xeon).", "r²SCAN+rVV10 relaxation in VASP, 6 runs (100 atoms): 661 to 2,601 s each on 16 vCPUs (AMD EPYC, Intel Xeon).", "r²SCAN response to a field in VASP, 4 runs (100 atoms): 2,297 to 2,601 s each on 16 vCPUs (AMD EPYC).", "r²SCAN+rVV10 force constants in VASP, 3 runs (100 atoms): 608 to 938 s each on 16 vCPUs (AMD EPYC, Intel Xeon).", "r²SCAN+rVV10 elastic constants in VASP, 6 runs (100 atoms): 1,044 to 1,587 s each on 16 vCPUs (AMD EPYC, Intel Xeon).", "HSE06 levels in VASP, 4 runs (100 atoms): 151 to 277 s each on 16 vCPUs (AMD EPYC, Intel Xeon).", "r²SCAN optical spectrum in VASP, 4 runs (100 atoms): 635 to 812 s each on 16 vCPUs (AMD EPYC).", "r²SCAN+rVV10 force constants in VASP, with no result: 432 s on 16 vCPUs (AMD EPYC)."]}